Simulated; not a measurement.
{"formula": "ScVO2(SeO3)2", "space_group": "P2_1/c", "property": "relaxed structure and formation energy", "method": {"name": "r²SCAN", "program": "dft", "known_error": "On oxides and halides in our tests, it missed measured formation enthalpies by 0.07 eV per atom and volumes by 1% on average. Its competing phases and elements may have used one too. Put on one zero, their energies agreed within 0.13 meV per atom in nine of ten, but about one magnetic run in fifty ended in another state."}, "notes": ["A learned potential took the relaxation's first steps, and DFT finished it. No distortion of lower symmetry was looked for, except any that an order of spins or orbitals brings, so the crystal may be unstable against one.", "The hull is built from a list of measured and predicted phases of these elements, in the same method. Most of those were relaxed by a learned potential and then loosely by DFT, which in a few left the potential's cell as it was.", "In our tests the cohesive energies of 22 transition metals missed by 0.4 eV per atom on average, and a compound carries its elements' errors in proportion.", "A label such as Se1 counts that element's sites, in the structure's order.", "In our tests on thirteen oxides of pentavalent V, the gap in r²SCAN was from 13% narrower than the measured one to 30% wider, and more often wider."], "structure": {"cell": {"a": 9.005, "b": 5.138, "c": 15.037, "beta": 110.46}, "sites": [["Sc", "4e", 0.1927, 0.1954, 0.1105], ["V", "4e", 0.3715, 0.6472, 0.0162], ["Se", "4e", 0.06, 0.1942, 0.3697], ["Se", "4e", 0.3939, 0.7092, 0.8045], ["O", "4e", 0.0023, 0.5219, 0.5997], ["O", "4e", 0.1072, 0.5123, 0.1645], ["O", "4e", 0.1593, 0.0801, 0.4841], ["O", "4e", 0.2959, 0.7268, 0.8839], ["O", "4e", 0.3001, 0.6107, 0.5609], ["O", "4e", 0.3193, 0.0662, 0.2475], ["O", "4e", 0.4167, 0.0972, 0.6266], ["O", "4e", 0.4403, 0.2122, 0.4597]], "relaxed_in": "r²SCAN", "before_relaxation": {"source": "a measured one from the Crystallography Open Database", "space_group": "P2_1/c", "cell": {"a": 8.965, "b": 5.126, "c": 14.99, "beta": 110.79}, "sites": [["Sc", "4e", 0.1913, 0.2018, 0.111], ["V", "4e", 0.3706, 0.6489, 0.0166], ["Se", "4e", 0.0598, 0.1977, 0.3694], ["Se", "4e", 0.3933, 0.7093, 0.8036], ["O", "4e", 0.0025, 0.5192, 0.5998], ["O", "4e", 0.1076, 0.5171, 0.166], ["O", "4e", 0.1575, 0.0806, 0.4832], ["O", "4e", 0.2947, 0.7256, 0.8816], ["O", "4e", 0.3001, 0.6072, 0.56], ["O", "4e", 0.3201, 0.0669, 0.2464], ["O", "4e", 0.4159, 0.0974, 0.627], ["O", "4e", 0.4403, 0.2183, 0.4591]]}}, "values": {"formation_energy_eV_per_atom": -1.954, "energy_above_hull_meV_per_atom": 0, "cohesive_energy_eV_per_atom": 4.99, "band_gap_eV": 3.03, "gap_is_direct": true, "least_direct_gap_eV": 3.03, "density_g_per_cm3": 3.89, "volume_Å3_per_atom": 13.58, "magnetic_order": "none", "dimensions_of_bonding": 3, "is_polar": false, "nearest_neighbours_Å": {"V–O": 1.64, "Se–O": 1.67, "Sc–O": 2.0}, "neighbours": {"Sc": "6 O at 2.00 to 2.22 Å [ScO₆ octahedron, uneven bonds, angles 71 to 112°]", "V": "6 O (2 at 1.64 to 1.65 and 4 at 1.91 to 2.21 Å, the nearest two 106° apart) [VO₆ octahedron, uneven bonds, angles 76 to 106°]", "Se1 and Se2": "3 O at 1.67 to 1.75 Å [SeO₃ trigonal pyramid]", "O1, O2 and O6": "1 Se at 1.67 to 1.69 Å and 1 Sc at 2.00 to 2.08 Å (Se–O–Sc 136 to 145°)", "O3 and O7": "1 Se at 1.74 to 1.75 Å, 1 V at 2.01 to 2.15 Å and 1 Sc at 2.15 to 2.22 Å", "O4": "1 Se at 1.72 Å and 1 V at 1.91 Å (Se–O–V 129°)", "O5": "1 V at 1.65 Å and 1 Sc at 2.11 Å (V–O–Sc 176°)", "O8": "2 V at 1.64 and 2.21 Å (99° apart)"}, "shortest_distances_of_other_pairs_Å": {"V–V": 2.94, "Sc–V": 3.4}, "lowest_mixture_of_other_formulas": [{"formula": "Sc2(SeO3)3", "space_group": "P6_3/m", "share_of_atoms": 0.518, "formation_energy_eV_per_atom": -1.937, "structure_is_from": "the Materials Project"}, {"formula": "V2O3(SeO3)2", "space_group": "P2_1/c", "share_of_atoms": 0.361, "formation_energy_eV_per_atom": -1.676, "structure_is_from": "the Materials Project"}, {"formula": "ScV3O9", "space_group": "C2/c", "share_of_atoms": 0.12, "formation_energy_eV_per_atom": -2.786, "structure_is_from": "Alexandria"}], "energy_above_that_mixture_meV_per_atom": -9}, "measured": ["Measured at 298 K: a = 8.965 Å, b = 5.126 Å, c = 14.990 Å and β = 110.79° (Kim et al., Inorganic Chemistry, 2013; COD 4336278). The relaxed volume is 1.2% larger. In the measured cell, the relaxed fractional coordinates put every atom within 0.04 Å of its measured place.", "Measured: density 3.647 g/cm³ (β, calculated from X-ray cell).", "Measured: density 3.938 g/cm³ (α, calculated from X-ray cell).", "Measured: volume 14.49 Å³/atom (298 K, diffraction).", "Measured: volume 13.42 Å³/atom (298 K, diffraction)."], "notes_on_the_results": {"notes": ["Through its 6 O, Sc shares an edge with 1 V, and corners with 1 V and 5 Se. Through its 6 O, V shares edges with 1 Sc and 1 V, and corners with 1 Sc and 3 Se. Through its 3 O, Se1 shares corners with 3 Sc and 1 V. Through its 3 O, Se2 shares corners with 2 Sc and 2 V.", "The formation energy is relative to hcp Sc (ferromagnetic in r²SCAN, unlike the real metal; the moments lower that metal by about 40 meV per Sc atom), bcc V, trigonal Se and O₂ molecules.", "Another structure of this formula, a measured one (COD 4336279) in space group P2_1/c too but with its atoms arranged differently, lies 7 meV per atom above the crystal.", "The relaxed crystal is itself among the listed phases, one from the Materials Project, and the Materials Project or the COD lists a sample in its space group.", "No moments survive from a start with parallel spins.", "The band gap is direct, at the zone-boundary point k = (0.5, 0, 0). The valence bands are as high at a point near k = (0.21, 0, 0.1), to within 0.01 eV. Here k is in the reciprocal axes of the conventional cell."]}, "run_times": {"relaxation_and_ground_state": ["The learned potential PET-OMat, first guess at the structure, which DFT may not use (48 atoms): 15 s on 4 vCPUs (Intel Xeon).", "r²SCAN single point, 2 runs (48 atoms): 27 s (18 k-points, spin-polarised) and 28 s (60 k-points) on 16 vCPUs (AMD EPYC).", "r²SCAN relaxation (48 atoms, 18 k-points, 8 steps): 20 s on 16 vCPUs (AMD EPYC).", "r²SCAN single point with band energies, 3 runs (48 atoms, 18 k-points): from 26 s (bands at 34 k-points) to 44 s (bands at 62 k-points) on 16 vCPUs (AMD EPYC), summing to 99 s.", "Together these used 47 vCPU-minutes."]}}